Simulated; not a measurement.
{"formula": "Sc5ZrCu4", "space_group": "P4/mmm", "property": "magnetic ground state among collinear orders", "method": {"name": "r²SCAN", "program": "dft", "known_error": "On metals with no moment on V to Ni or in an f shell in our tests, it told rightly whether a magnet has a net moment or is an antiferromagnet in 4 of 7, gave moments to 7 of 18 that have no magnetic order, and made weak magnets' moments several times too large. Its competing phases and elements may have used any of our builds. Put on one zero, their energies agreed within 0.13 meV per atom in nine of ten, but about one magnetic run in fifty ended in another state."}, "notes": ["The moments are spins alone, and a site's is that within a sphere whose radius is about 0.4 of its atom's shortest bond."], "caution": "Some of these results are doubtful; see the notes after them.", "values": {"magnetic_order": "antiferromagnetic", "kind_of_order_is_decided_in_this_method": false, "net_moment_μB_per_formula_unit": 0.0, "site_moments_μB": {"Zr": [0.25, -0.25]}, "list_of_orders": [{"order": "the ground state's order (spins opposed in all of the Zr–Zr pairs at 3.23 Å and none at 17.61 Å)", "energy_meV_per_magnetic_atom": -2.4}, {"order": "no moments", "energy_meV_per_magnetic_atom": 0}]}, "structure": {"cell": {"a": 3.225, "c": 17.607}, "sites": [["Sc", "1a", 0, 0, 0], ["Sc", "2g", 0, 0, 0.1843], ["Sc", "2g", 0, 0, 0.3698], ["Zr", "1d", 0.5, 0.5, 0.5], ["Cu", "2h", 0.5, 0.5, 0.0915], ["Cu", "2h", 0.5, 0.5, 0.2767]], "relaxed_in": "r²SCAN", "starting_structure": "a calculated one from the Alexandria database"}, "ground_state": {"method": "r²SCAN", "program": "dft", "energy_above_hull_meV_per_atom": 20}, "notes_on_the_results": {"notes": ["By their coarse meshes of k-points, the list's energies can be several meV off.", "The magnetic order is undecided, since the lowest states are too close to rank with confidence. The values are for one of them. Spins are opposed in all of the Zr–Zr pairs at 3.23 Å and in none at 4.56 Å. The spins form alternating (110) layers, 2.3 Å apart. Only some starts reach its moments, and DFT often gives such a metal moments that the real one lacks, so this one's may not be real.", "This is the lowest state found from eight collinear starts. The list's distances and energies, per Zr, are from rougher runs with fewer k-points, on the structure relaxed from parallel spins. With the full k-points, and relaxed only where that promised a gain, this state lies 1.7 meV per Zr below the state without moments. Relaxing this order promised next to no gain, so its structure is the one to which the parallel start relaxed."]}}